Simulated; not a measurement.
{"formula": "Ba2GdInTe5", "space_group": "Cmc2_1", "property": "relaxed structure and ground state", "method": {"name": "LDA", "program": "dft", "in_general": "The crystal is relaxed with density functional theory in a plane-wave PAW code, using LDA, the local density approximation, with spin. DFT starts from a learned potential's guess (PET-MAD or PET-OMat) where that lies near the starting structure, and from the starting structure too where the guess goes far. A few collinear magnetic orders are tried wherever a moment survives, and the relaxation keeps the starting symmetry unless such an order lowers it. All this is at 0 K, for perfectly ordered crystals, without zero-point energy, spin–orbit coupling, a Hubbard U or long-range dispersion forces.", "caveats": ["Spin–orbit coupling, which is left out, may narrow this gap. In our tests on 257 tellurides, pooled over methods from PBE and r²SCAN to hybrids and G₀W₀, it took 0.2 eV off the gap in the median, and up to 0.6.", "Its PAW files were made for PBE, and in tests two programs' LDA formation energies typically differed by 0.01 eV per atom, and by 0.02 in oxides."]}, "values": {"volume_Å3_per_atom": 33.87, "density_g_per_cm3": 6.45, "formation_energy_eV_per_atom": -1.327, "band_gap_eV": 0.61, "least_direct_gap_eV": 0.61, "magnetic_order": "antiferromagnetic", "net_spin_moment_μB_per_formula_unit": 0.0, "largest_atomic_spin_moment_μB": 6.88}, "structure": {"cell": {"a": 4.483, "b": 19.773, "c": 13.758}, "sites": [["Ba", "4a", 0, 0.1187, 0], ["Ba", "4a", 0, 0.1301, 0.3677], ["Gd", "4a", 0, 0.2083, 0.6675], ["In", "4a", 0, 0.4442, 0.2451], ["Te", "4a", 0, 0.0481, 0.6237], ["Te", "4a", 0, 0.2924, 0.0209], ["Te", "4a", 0, 0.3098, 0.3235], ["Te", "4a", 0, 0.358, 0.6819], ["Te", "4a", 0, 0.4953, 0.9226]], "relaxed_in": "LDA", "starting_structure": "a measured one from the Crystallography Open Database", "before_relaxation": {"space_group": "Cmc2_1", "cell": {"a": 4.501, "b": 20.064, "c": 14.078}, "sites": [["Ba", "4a", 0, 0.1191, 0], ["Ba", "4a", 0, 0.1308, 0.3674], ["Gd", "4a", 0, 0.2091, 0.6648], ["In", "4a", 0, 0.4442, 0.2483], ["Te", "4a", 0, 0.0499, 0.631], ["Te", "4a", 0, 0.292, 0.0218], ["Te", "4a", 0, 0.3097, 0.3166], ["Te", "4a", 0, 0.3562, 0.6818], ["Te", "4a", 0, 0.4959, 0.9207]]}}, "measured": ["The calculation began from the structure of COD 4330903 (Yin et al., Inorganic Chemistry, 2012, doi:10.1021/ic301655e)."], "notes_on_the_results": {"notes": ["Relaxed Ba₂GdInTe₅: space group Cmc2_1, 18 atoms in the primitive cell, 33.87 Å³ per atom, 6.45 g/cm³", "Neighbours: Ba1 and Ba2 have 8 Te at 3.39 to 3.88 Å. Gd has 6 Te at 2.97 to 3.22 Å [GdTe₆ octahedron, angles 83 to 96°]. In has 4 Te (1 at 2.72, 2 at 2.80 and 1 at 2.87 Å) [InTe₄, with angles of 94, 106 and 121°]. Te1 has 2 In at 2.80 Å (106° apart), 1 Gd at 3.22 Å and 2 Ba at 3.71 and 3.88 Å. Te2 has 2 Gd at 3.02 Å (96° apart) and 3 Ba (2 at 3.44 and 1 at 3.45 Å). Te3 has 1 In at 2.87 Å, 2 Gd at 3.12 Å and 3 Ba (2 at 3.59 and 1 at 3.61 Å). Te4 has 1 Gd at 2.97 Å and 4 Ba (2 at 3.39 and 2 at 3.41 Å). Te5 has 1 In at 2.72 Å and 4 Ba (2 at 3.43 and 2 at 3.48 Å). The shortest Gd–In distance is 3.90 Å.", "Formation energy: −1.327 eV per atom, from bcc Ba (space group Im-3m), hcp Gd (space group P6_3/mmc, antiferromagnetic in LDA, unlike the real metal), tetragonal In (space group I4/mmm) and trigonal Te (space group P3_121).", "Magnetism: antiferromagnetic, with no net moment. Spins are opposed in all of the Gd–Gd pairs at 4.48 Å. The spins form (110) layers 1.8 to 2.6 Å apart, two up and two down. The moments within atomic spheres, whose radii are about 0.4 of each atom's shortest bond and so grow with it, are Gd ±6.88 μB.", "This is the lowest state found from seven collinear starts. On the structure relaxed from parallel spins, rougher runs with fewer k-points give the states these energies in meV per Gd, by the share of Gd–Gd pairs that are opposed: this order (all at 4.48 Å, half at 7.42 Å and half at 10.14 Å), −3.1; none at 4.48 Å, all at 7.42 Å and all at 10.14 Å, −0.6; none at 4.48 Å, all at 7.42 Å and none at 10.14 Å, −0.6; none at 4.48 Å, half at 7.42 Å and all at 10.14 Å, −0.3; parallel, 0. With the full k-points, and relaxed only where that promised a gain, this state lies 2.8 meV per Gd below parallel spins. Relaxing this order promised next to no gain, so its structure is the one to which the parallel start relaxed. The list leaves out further states, from −0.3 up.", "Band gap (LDA): 0.61 eV, direct. That is in the zone of the magnetic cell, which is twice as large as the crystal's primitive cell and folds its bands. Spin–orbit coupling, which is left out, may narrow this gap. In our tests on 257 tellurides, pooled over methods from PBE and r²SCAN to hybrids and G₀W₀, it took 0.2 eV off the gap in the median, and up to 0.6."]}, "run_times": {"this_calculation": ["The learned potential PET-OMat, first guess at the structure, which DFT may not use (18 atoms): 18 s on 4 vCPUs (AMD EPYC).", "LDA single point, 7 runs (spin-polarised): from 18 s (18 atoms, 20 k-points, light settings) to 4.0 min (36 atoms, 10 k-points, light settings) on 4 vCPUs (AMD EPYC), summing to 11 min.", "LDA single point, 5 runs (spin-polarised): from 18 s (36 atoms, 12 k-points, light settings) to 97 s (36 atoms, 40 k-points) on 16 vCPUs (AMD EPYC), summing to 4.3 min.", "LDA relaxation (18 atoms, 40 k-points, spin-polarised, 7 steps): 3.0 min on 16 vCPUs (AMD EPYC).", "LDA single point with band energies, 2 runs (36 atoms, 40 k-points, spin-polarised): 2.7 min (bands at 58 k-points) and 3.6 min (bands at 5 k-points) on 16 vCPUs (AMD EPYC).", "Together these used 4.4 vCPU-hours."]}}